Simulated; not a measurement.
{"material": "amorphous SiO₂/largely crystalline HfO₂ with an oxide layer of 50% Sc and 50% Ta, at 10.9×10¹⁴ cations/cm²", "family": "thinner and thicker dipole layers between amorphous silica and largely crystalline hafnia", "design": {"dopant": "Ta", "codopant": "Sc", "share": 50, "cations": 12}, "added_cations_1e14_per_cm2": {"Sc": 5.44, "Ta": 5.44}, "method": "Learned potentials made this structure. NEP89 quenched the two films, and PET-MAD relaxed them, and then, with every mass set to 25 u, melted the middle of the stack at 5000 K, held it at 3200 K for 4.5 ps, cooled it to 1400 K in 9 ps and then to 100 K, and relaxed it. r²SCAN at 500 eV (PAW, Γ point, dipole correction) then relaxed it for up to 12 steps, towards 0.12 eV/Å. Atoms tagged 0 stayed where the potentials put them, and those tagged 2 moved as one body. The undoped stacks' and crystalline oxides' values were calculated beforehand in the DFT code, with the same PAW files. A threshold shift is the vacuum step of a blank, which is the same stack with a layer of HfO₂, less this stack's. The blank's layer has as many cations as this one. What HSE06 adds to the blank is taken from a blank with eight. No cell was tested for whether bonds still join the silica to the hafnia.", "check_against_measurements": "At this dose the method failed its check. With La, Al and Y, mean shifts from the blank were 0.37 V off, where predicting no shift gives 0.29, though the three came out in the measured order. From the stack with no layer, which wasn't the check's zero, they were 0.20 V off. The measured values were interpolated or scaled from other doses, and the other elements and quantities are unchecked at this one. Measured with Sc alone, in other stacks: −0.05 V for a whole film of its oxide, with fixed charge taken out (Adachi et al., ECS Transactions 11(4), 157, 2007). Measured with Ta alone, in other stacks: about +0.1 V from a cap of unknown dose (Sato et al., VLSI Symposium 2008).", "limits": "There is no silicon channel, gate metal or fixed charge, and the layer was put at the interface by hand. The potentials have no explicit long-range electrostatics. PET-MAD's energies favour large dipoles more than r²SCAN's do, so it probably exaggerates differences between layers. The slab's free faces can set its gap. The melt's height is fixed by an assumed volume for each oxide, which the added thickness mostly repeats.", "note": "This is one small glass. Its step scatters from glass to glass by 0.6 to 1.2 V, depending on the layer, so only the mean of many is a prediction. A state's shares are as the DFT code divides it among the atoms, and another division would give other shares.", "zero_of_the_shifts": "The blank only adds HfO₂ to HfO₂, which should shift nothing, yet its vacuum step lies 0.41 ± 0.05 V from that of the stack with no layer, for an unknown cause. So the zero of these shifts is unsure by about that much, and those from the blank were mostly more negative than the measured ones. This layer's mean shift is negative from the blank and positive from the stack with no layer, so the calculation doesn't show which way it moves a threshold.", "threshold_shift_of_all_cells_V": {"mean": -0.111, "standard_error": 0.075, "cells": 128, "mean_from_the_stack_with_no_layer": 0.299}, "r2SCAN": {"vacuum_step_hafnia_less_silica_eV": -1.994, "slab_gap_eV": 3.419, "highest_filled_state_shares": {"O": 0.95, "Si": 0.02, "Hf": 0.0, "Ta": 0.0, "Sc": 0.02}, "lowest_empty_state_shares": {"O": 0.35, "Si": 0.0, "Hf": 0.08, "Ta": 0.57, "Sc": 0.0}, "threshold_shift_V": 0.946, "largest_force_left_eV_per_angstrom": 0.098, "dopants": {"Sc": {"effective_coordination_number": 5.11, "oxygen_bond_angstrom": 2.093, "share_of_its_oxygens_on_Si": 0.3, "share_of_its_oxygens_on_Hf": 0.35}, "Ta": {"effective_coordination_number": 5.22, "oxygen_bond_angstrom": 1.957, "share_of_its_oxygens_on_Si": 0.1, "share_of_its_oxygens_on_Hf": 0.6}}, "Si_O_Si_bridges": 43, "oxygens_on_one_Si": 10, "O_O_bonds": 0}, "structure_from_the_learned_potentials": {"cell_angstrom": [10.5, 10.5, 30.0], "elements": "O O Si O O Si O O O O Si Si O Si O O Si Si Si O Si O O O Si Si O O O O Si Si O O O O Si O O O O O Si O Si Si O Si O O O O Si O O O O O O O O Si O Si Si Si O O Si O O O O O Hf O O O O O O Hf Hf Hf Hf O Hf Hf O O O O O O O Hf O Hf O O O O O O Hf O Hf Hf O O Hf O Hf O O O O O Hf Hf Hf O O Hf O O O Hf O O O Hf Hf O O Hf O O O O Hf Hf O O Ta Ta Sc O O Sc O O O O O O Ta O O O O O O Sc Sc Sc Sc O Ta Ta O Ta O O O O O O O O", "tags": "100111001101111001110010100101000110100000010100001100010110011111110101211221212111122111112222212112211222112221221111111122221112212212112222111111111111111111111111111111111111", "positions_angstrom": [[5.721, 6.596, 17.667], [4.109, 6.675, 7.214], [1.584, 4.051, 7.738], [9.417, 0.989, 10.805], [6.674, 5.06, 11.142], [2.212, 3.235, 13.453], [2.352, 7.379, 5.461], [8.678, 5.124, 7.355], [2.977, 1.847, 9.867], [8.87, 3.298, 9.404], [1.629, 8.667, 6.182], [7.805, 4.653, 12.293], [2.768, 1.712, 13.686], [1.64, 8.851, 9.354], [9.436, 9.006, 11.908], [1.655, 8.47, 7.808], [7.398, 9.168, 8.271], [4.325, 1.273, 13.664], [9.386, 9.86, 10.531], [2.167, 3.479, 11.853], [3.836, 0.393, 6.039], [2.869, 3.189, 7.27], [3.759, 8.262, 12.306], [0.127, 3.354, 7.573], [2.962, 7.07, 11.47], [7.943, 5.652, 5.991], [7.91, 9.407, 5.171], [0.186, 9.479, 9.66], [6.96, 10.434, 7.35], [2.012, 7.573, 10.244], [5.672, 6.67, 7.634], [6.789, 10.482, 5.73], [5.194, 10.15, 5.489], [2.822, 9.875, 9.633], [6.959, 10.431, 12.237], [5.534, 3.272, 6.396], [3.545, 8.808, 13.798], [0.074, 8.82, 5.694], [6.182, 8.06, 8.33], [6.534, 6.389, 6.303], [7.602, 4.289, 5.118], [2.514, 9.981, 5.788], [3.943, 3.288, 6.04], [5.196, 0.268, 10.006], [9.007, 8.393, 5.896], [6.059, 0.85, 11.263], [3.984, 0.674, 7.645], [2.973, 6.073, 6.208], [8.116, 2.613, 7.021], [3.692, 1.853, 5.286], [8.791, 3.383, 11.884], [1.875, 4.201, 9.355], [9.042, 3.619, 7.869], [3.614, 4.779, 5.386], [7.008, 1.477, 5.085], [5.922, 4.378, 16.025], [8.846, 6.849, 5.344], [1.829, 6.45, 12.466], [8.814, 5.891, 12.574], [8.65, 8.45, 7.495], [5.913, 5.393, 8.602], [3.784, 0.586, 9.26], [6.981, 1.987, 10.583], [8.547, 2.362, 10.67], [2.862, 3.375, 10.356], [5.346, 5.193, 10.21], [0.935, 3.431, 14.48], [4.414, 3.865, 10.272], [7.038, 2.917, 5.855], [7.997, 9.587, 9.698], [1.665, 5.462, 6.96], [4.923, 1.555, 12.217], [0.404, 6.044, 24.908], [6.799, 2.756, 20.857], [7.666, 4.658, 20.747], [8.044, 7.785, 22.9], [5.324, 0.79, 23.095], [5.176, 1.965, 14.872], [8.088, 2.534, 24.854], [3.282, 5.655, 16.588], [0.398, 2.544, 24.913], [2.476, 0.664, 20.804], [2.593, 7.974, 20.788], [5.288, 2.606, 19.549], [3.324, 7.692, 16.863], [0.397, 9.547, 24.915], [6.796, 4.285, 24.481], [9.975, 6.09, 19.392], [9.303, 5.798, 21.277], [5.872, 8.105, 19.665], [3.534, 7.217, 18.996], [1.072, 4.699, 19.938], [8.044, 4.283, 22.896], [8.088, 9.53, 24.86], [5.323, 4.29, 23.091], [1.546, 7.795, 24.486], [0.073, 0.792, 23.097], [0.142, 9.411, 19.598], [2.794, 7.801, 22.899], [9.036, 4.114, 19.169], [3.871, 4.347, 19.391], [8.044, 0.782, 22.901], [5.323, 7.793, 23.093], [0.81, 7.478, 20.129], [10.435, 2.775, 19.593], [0.071, 7.795, 23.099], [4.208, 2.541, 23.38], [6.794, 7.786, 24.484], [9.884, 10.008, 16.672], [1.447, 8.184, 16.532], [1.544, 0.795, 24.489], [8.093, 6.029, 24.854], [9.459, 2.539, 23.383], [4.037, 2.631, 21.223], [5.647, 2.538, 24.908], [2.839, 9.546, 24.859], [6.093, 0.612, 19.798], [9.336, 2.383, 21.242], [4.744, 9.68, 19.214], [10.027, 7.338, 16.332], [2.181, 1.561, 17.606], [4.464, 9.458, 17.214], [3.984, 9.622, 21.22], [7.909, 0.957, 20.752], [2.795, 4.293, 22.895], [2.844, 6.045, 24.85], [2.842, 2.548, 24.857], [9.461, 6.039, 23.382], [0.037, 5.84, 14.97], [9.616, 8.025, 18.43], [6.226, 4.344, 18.914], [9.457, 9.542, 23.386], [6.793, 0.785, 24.486], [2.547, 9.477, 19.245], [5.651, 6.039, 24.905], [4.211, 6.042, 23.377], [10.168, 0.506, 13.957], [0.073, 4.29, 23.097], [1.931, 0.48, 16.072], [9.119, 9.805, 20.819], [1.549, 4.292, 24.484], [4.207, 9.542, 23.384], [5.646, 9.538, 24.912], [2.794, 0.799, 22.902], [8.448, 0.819, 16.998], [4.1, 4.202, 15.836], [5.757, 0.22, 16.068], [7.152, 9.843, 17.481], [0.922, 0.878, 19.192], [10.433, 6.826, 13.082], [1.983, 9.242, 13.908], [6.684, 1.828, 17.086], [9.907, 8.399, 14.535], [4.257, 6.304, 10.772], [3.968, 7.819, 14.988], [4.452, 10.183, 14.127], [2.668, 4.221, 20.852], [3.411, 4.174, 14.085], [8.059, 7.054, 16.538], [7.897, 6.242, 19.162], [3.683, 1.231, 19.062], [8.51, 4.403, 15.918], [10.476, 5.568, 17.4], [8.486, 9.974, 13.406], [7.167, 2.906, 15.109], [7.418, 7.997, 18.2], [7.304, 5.263, 17.309], [7.537, 0.416, 15.107], [0.65, 9.967, 15.055], [5.144, 6.132, 19.439], [3.434, 6.046, 21.225], [10.354, 4.11, 15.988], [6.058, 5.799, 21.063], [8.87, 1.283, 18.875], [1.26, 9.65, 21.329], [7.033, 4.007, 13.558], [0.79, 3.032, 17.546], [1.575, 2.547, 20.926], [3.59, 2.815, 16.956], [9.31, 2.223, 16.059]]}, "structure_after_r2SCAN": {"cell_angstrom": [10.5, 10.5, 30.0], "elements": "O O Si O O Si O O O O Si Si O Si O O Si Si Si O Si O O O Si Si O O O O Si Si O O O O Si O O O O O Si O Si Si O Si O O O O Si O O O O O O O O Si O Si Si Si O O Si O O O O O Hf O O O O O O Hf Hf Hf Hf O Hf Hf O O O O O O O Hf O Hf O O O O O O Hf O Hf Hf O O Hf O Hf O O O O O Hf Hf Hf O O Hf O O O Hf O O O Hf Hf O O Hf O O O O Hf Hf O O Ta Ta Sc O O Sc O O O O O O Ta O O O O O O Sc Sc Sc Sc O Ta Ta O Ta O O O O O O O O", "tags": "100111001101111001110010100101000110100000010100001100010110011111110101211221212111122111112222212112211222112221221111111122221112212212112222111111111111111111111111111111111111", "positions_angstrom": [[5.629, 6.883, 17.508], [4.109, 6.675, 7.214], [1.584, 4.051, 7.738], [9.35, 1.01, 10.879], [6.675, 5.158, 11.061], [2.189, 3.436, 13.38], [2.352, 7.379, 5.461], [8.678, 5.124, 7.355], [2.955, 1.893, 9.843], [8.914, 3.322, 9.419], [1.629, 8.667, 6.182], [7.793, 4.786, 12.209], [2.753, 1.92, 13.633], [1.612, 8.898, 9.334], [9.451, 9.025, 11.872], [1.655, 8.47, 7.808], [7.398, 9.168, 8.271], [4.299, 1.454, 13.563], [9.374, 9.895, 10.501], [2.118, 3.599, 11.782], [3.836, 0.393, 6.039], [2.869, 3.189, 7.27], [3.746, 8.376, 12.209], [0.127, 3.354, 7.573], [2.936, 7.147, 11.44], [7.943, 5.652, 5.991], [7.91, 9.407, 5.171], [0.17, 9.568, 9.616], [6.96, 10.434, 7.35], [1.941, 7.621, 10.24], [5.672, 6.67, 7.634], [6.789, 10.482, 5.73], [5.194, 10.15, 5.489], [2.789, 9.915, 9.645], [6.913, 10.531, 12.193], [5.534, 3.272, 6.396], [3.517, 8.982, 13.674], [0.074, 8.82, 5.694], [6.182, 8.06, 8.33], [6.534, 6.389, 6.303], [7.602, 4.289, 5.118], [2.514, 9.981, 5.788], [3.943, 3.288, 6.04], [5.165, 0.295, 9.986], [9.007, 8.393, 5.896], [6.022, 0.938, 11.202], [3.984, 0.674, 7.645], [2.973, 6.073, 6.208], [8.116, 2.613, 7.021], [3.692, 1.853, 5.286], [8.693, 3.414, 11.912], [1.87, 4.258, 9.333], [9.042, 3.619, 7.869], [3.614, 4.779, 5.386], [7.008, 1.477, 5.085], [5.84, 4.641, 15.909], [8.846, 6.849, 5.344], [1.816, 6.581, 12.48], [8.855, 5.992, 12.403], [8.65, 8.45, 7.495], [5.913, 5.393, 8.602], [3.753, 0.617, 9.248], [6.956, 2.041, 10.485], [8.51, 2.407, 10.671], [2.853, 3.426, 10.32], [5.317, 5.242, 10.184], [0.929, 3.678, 14.411], [4.401, 3.909, 10.264], [7.038, 2.917, 5.855], [7.985, 9.609, 9.694], [1.665, 5.462, 6.96], [4.899, 1.712, 12.115], [0.276, 6.366, 24.74], [6.686, 3.059, 20.708], [7.569, 4.954, 20.577], [7.916, 8.107, 22.731], [5.196, 1.112, 22.926], [5.184, 2.133, 14.744], [7.961, 2.856, 24.685], [3.169, 5.933, 16.485], [0.271, 2.866, 24.745], [2.372, 0.973, 20.636], [2.482, 8.28, 20.61], [5.19, 2.912, 19.392], [3.246, 7.974, 16.738], [0.269, 9.869, 24.746], [6.669, 4.607, 24.312], [9.882, 6.4, 19.252], [9.188, 6.113, 21.119], [5.767, 8.396, 19.497], [3.418, 7.478, 18.838], [0.963, 5.012, 19.793], [7.917, 4.605, 22.727], [7.961, 9.852, 24.691], [5.196, 4.612, 22.922], [1.418, 8.117, 24.317], [-0.054, 1.114, 22.929], [0.008, 9.735, 19.433], [2.666, 8.123, 22.73], [8.931, 4.403, 19.02], [3.763, 4.645, 19.213], [7.916, 1.104, 22.733], [5.196, 8.115, 22.924], [0.699, 7.802, 19.975], [10.347, 3.077, 19.432], [-0.056, 8.117, 22.93], [4.081, 2.863, 23.212], [6.667, 8.108, 24.316], [9.875, 10.276, 16.583], [1.373, 8.456, 16.358], [1.416, 1.117, 24.32], [7.966, 6.351, 24.686], [9.332, 2.861, 23.214], [3.928, 2.952, 21.062], [5.52, 2.86, 24.74], [2.712, 9.868, 24.69], [6.005, 0.925, 19.64], [9.225, 2.713, 21.08], [4.67, 9.991, 19.065], [9.938, 7.597, 16.197], [2.115, 1.852, 17.454], [4.405, 9.732, 17.073], [3.882, 9.935, 21.057], [7.818, 1.274, 20.586], [2.667, 4.615, 22.726], [2.717, 6.367, 24.681], [2.714, 2.87, 24.688], [9.334, 6.361, 23.214], [-0.056, 6.103, 14.84], [9.51, 8.307, 18.283], [6.131, 4.634, 18.755], [9.33, 9.864, 23.217], [6.665, 1.107, 24.317], [2.482, 9.763, 19.063], [5.523, 6.361, 24.736], [4.084, 6.364, 23.208], [10.18, 0.717, 13.837], [-0.054, 4.612, 22.928], [1.9, 0.725, 15.954], [9.01, 10.105, 20.688], [1.421, 4.614, 24.315], [4.079, 9.864, 23.215], [5.519, 9.86, 24.743], [2.667, 1.121, 22.733], [8.426, 1.074, 16.835], [4.021, 4.512, 15.714], [5.744, 0.436, 15.932], [7.095, 10.121, 17.377], [0.855, 1.175, 19.031], [10.379, 7.08, 12.907], [1.959, 9.444, 13.767], [6.661, 2.083, 16.916], [9.836, 8.661, 14.431], [4.215, 6.351, 10.745], [3.932, 8.018, 14.885], [4.415, 10.358, 13.996], [2.568, 4.531, 20.684], [3.4, 4.401, 13.949], [7.973, 7.326, 16.383], [7.805, 6.524, 19.002], [3.597, 1.538, 18.913], [8.436, 4.654, 15.8], [10.383, 5.842, 17.277], [8.506, 10.18, 13.309], [7.093, 3.168, 15.004], [7.32, 8.273, 18.051], [7.236, 5.541, 17.158], [7.563, 0.582, 15.005], [0.658, 10.176, 14.943], [5.04, 6.414, 19.268], [3.334, 6.354, 21.066], [10.286, 4.388, 15.86], [5.949, 6.098, 20.885], [8.817, 1.55, 18.739], [1.156, 9.968, 21.14], [6.959, 4.3, 13.495], [0.728, 3.331, 17.414], [1.476, 2.853, 20.756], [3.524, 3.089, 16.785], [9.284, 2.482, 15.921]]}, "run_times": ["melt and quench of 2 cells with the learned potential PET-MAD, 64 runs (180 atoms): 2,666 to 7,675 s each on 4 vCPUs (AMD EPYC, Intel Xeon).", "r²SCAN relaxation, 128 runs (180 atoms): 144 to 955 s each on 16 vCPUs (AMD EPYC, Intel Xeon).", "HSE06 single point, 4 runs (180 atoms): 532 to 933 s each on 16 vCPUs (AMD EPYC)."]}